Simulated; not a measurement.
{"formula": "Mg3BN3", "space_group": "P6_3/mmc", "property": "point defect", "of": {"defect": "N vacancy", "site": ["N", "2c", "1/3", "2/3", 0.25]}, "method": {"name": "r²SCAN supercell at one k-point, searched from several starting structures in PBEsol, corrected for its size, and set against HSE06's band edges", "program": "VASP 6.6.1, with our DFT code for the band edges and the permittivity, and pydefect 0.10.1 for the correction", "known_error": "Seven anion vacancies' levels were 0.6 eV from measured ones on average; formation energies were 0.5 eV off for Schottky and Frenkel pairs, nearly all in halides, and a like calculation of neutral oxygen vacancies was 0.8 eV off."}, "notes": ["The remaining notes are on the crystal's structure and ground state.", "The gap in r²SCAN is typically 20 to 30% too narrow, by our tests."], "caution": "Some of these results are doubtful; see the notes after them.", "structure": {"cell": {"a": 3.535, "c": 16.006}, "sites": [["Mg", "2b", 0, 0, 0.25], ["Mg", "4f", "1/3", "2/3", 0.1227], ["B", "2a", 0, 0, 0], ["N", "2c", "1/3", "2/3", 0.25], ["N", "4e", 0, 0, 0.0837]], "relaxed_in": "r²SCAN", "starting_structure": "a measured one from the Crystallography Open Database"}, "values": {"host_band_gap_eV": 2.53, "stable_charges": [2, 1, 0], "further_charges_may_be_stable": true, "transition_levels": [{"charges": "+2/+1", "above_valence_band_eV": 0.35, "below_conduction_band_eV": 2.18}, {"charges": "+1/0", "above_valence_band_eV": 2.46, "below_conduction_band_eV": 0.07, "kind": "shallow donor"}], "formation_energy_with_fermi_level_at_valence_band_top_eV": {"+3": -0.48, "+2": -1.13, "+1": -0.78, "0": 1.68}, "formation_energy_with_fermi_level_in_mid_gap_eV": 0.49, "growth_for_these_energies": {"favours_the_defect": "most", "chemical_potentials_from_elements_at_0_K_eV": {"N": -2.31}, "in_equilibrium_with": ["the phases into which the crystal would decompose, in its place", "elemental Mg", "solid BN from the Materials Project"]}, "opposite_growth": {"chemical_potentials_from_elements_at_0_K_eV": {"N": -1.03}, "in_equilibrium_with": ["the phases into which the crystal would decompose, in its place", "N₂ gas at 1000 K and 1 bar"], "adds_to_formation_energy_eV": 1.27}, "unpaired_electrons": {"+2": 1, "+1": 0}, "capture_of_a_carrier": {"charge_before": 2, "captures": "electron", "zero_phonon_line_eV": 2.18, "relaxation_energy_eV": 0.79, "mean_phonon_energy_meV": 60, "huang_rhys_factor": 13.2, "classical_barrier_to_nonradiative_capture_eV": 0.61, "emission_peak_if_radiative_eV": 1.39, "emission_width_at_300_K_eV": 0.57}}, "ground_state": {"method": "r²SCAN", "program": "our DFT code", "energy_above_hull_meV_per_atom": 16, "magnetic_order": "none"}, "notes_on_the_results": {"notes": ["Charges from +3 to +1 were calculated, in a supercell of 126 atoms whose images lie 10.6 Å apart. There, at one mean-value k-point, away from Γ, VASP relaxed seven defect structures with PBEsol, and then, with r²SCAN, the best at each charge that the defect held. A relaxation stops, often at its first step in the second functional, once it is predicted to gain under 4 meV more in the first or 8 meV in the second, and that gain is counted. One that runs out of steps may have up to 50 meV left. The size correction (after Kumagai and Oba) uses a static permittivity of 6.3 to 13.6 by axis. Of two sites it is on the one that is lowest at a charge of +3, by 0.96 eV in PBEsol. Its other charges were started only there, and on another site its levels may differ.", "Aligned by the mean electrostatic potential, HSE06's valence-band top lies 0.60 eV below r²SCAN's, and its conduction-band bottom 0.15 eV above r²SCAN's, whose gap is 1.78 eV with the supercell's settings. Unless it is said below, a deep level stays put while those edges move, so its depth changes by that edge's shift.", "The level (+1/0) is shallow: no supercell had that charge, and a hydrogen-like model with a calculated band mass of 0.35 free-electron masses binds it by roughly 0.071 eV.", "At a charge of +2, with one unpaired electron and 58% of the atoms' spin on six N and two Mg, its 5 nearest Mg (at first 2.04 Å away) move about 0.25 Å outwards. At a charge of +1, its 5 nearest Mg (at first 2.04 Å away) move about 0.1 Å outwards.", "These energies put the crystal 16 meV per atom above its competing phases of other formulas, which is within the functional's error, so it is taken as level with them, which narrows the chemical potentials' range or fixes them.", "At a charge of +2 the defect can capture an electron from the conduction-band bottom, which frees 2.18 eV. The atoms then move, by 1.8 amu^½ Å in mass-weighted distance, and give 0.79 eV to phonons, so the emission peaks at 1.39 eV. Of that relaxation, 0.24 eV is the correction for the cell's size, mostly for the ions' polarisation beyond it. The motion and its forces are only those within the cell. By the forces that set off that motion, the phonons' mean energy is 60 meV, and so the Huang–Rhys factor is 13. That makes the band 0.51 eV wide at half its height in the cold, and 0.57 eV at 300 K. The two states' parabolas cross 0.61 eV up, which is the classical barrier to capture without light. Any error in HSE06's gap passes into these energies. Stiff modes rule the phonons' mean energy, so the Huang–Rhys factor is a lower bound. In our tests in GaN, this method's emission peaks were 0.15 to 0.9 eV too low.", "No run was made at a charge of 0, so a deeper state there isn't ruled out. No run was made at a negative charge, since the search stops where PBEsol shows no level of the defect's own for more electrons, so such a state isn't ruled out.", "N₂ is taken as no richer than at 1000 K and 1 bar, and all else is at 0 K. With the Fermi level less than 0.78 eV above the valence-band top its energy is below zero, so it would form until it had pushed the Fermi level back.", "At a charge of +3, where it isn't stable, the last carriers may be the band's own, which only so small a cell holds near the defect. The size correction reaches 1.7 eV, so the energy at a charge of +3 is less sure. The level (+2/+1) lies inside r²SCAN's own valence band, and would leave the gap if it moved with that edge to HSE06's. By this method, the last hole at a charge of +2 is bound hardly more deeply, if at all, than one that traps itself in the perfect crystal, which gains perhaps 0.23 eV with its self-interaction avoided. So it may belong or pass to the host, and that charge may not be stable. HSE06 often makes so wide a gap too narrow, by a few tenths of an eV or, in the widest, by over 2 eV, so levels may lie further from one edge or both than is given, and one just inside the true gap may be missed. The edges' error also passes into the formation energies of charged states, and of those with a shallow or localised carrier.", "The remaining notes are on the crystal's structure and ground state.", "Only estimates put some other structures of this formula higher, so one may still be lower. They rest partly on a stored DFT result in our DFT code's r²SCAN+rVV10, shifted by a fit to the scale of our DFT code's r²SCAN, and partly on a structure that a learned potential relaxed, and DFT didn't."]}, "run_times": {"this_property": ["Our DFT code, r²SCAN single point (14 atoms, 98 k-points): 6 s on 4 vCPUs (AMD EPYC).", "Our DFT code, HSE06 single point (14 atoms, 98 k-points): 17 s on 16 vCPUs (AMD EPYC).", "Our DFT code, r²SCAN single point with band energies (14 atoms, 128 k-points, bands at 4 k-points): 8 s on 4 vCPUs (AMD EPYC).", "Our DFT code, r²SCAN DFPT Γ-point phonons, permittivity and Born charges with their ground state (14 atoms, 128 k-points, further k-points of its own for the field's response): 18 s on 16 vCPUs (AMD EPYC).", "pydefect, finite-size charge corrections, 12 runs: 2 to 3 s each on 4 vCPUs (AMD EPYC), summing to 32 s.", "Its runs, timed or not, include those on the perfect crystal, and any on an element, but not those behind its hull of competing phases."]}}